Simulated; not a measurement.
{"formula": "C26H38N6S2", "space_group": "P-1", "property": "orbital make-up of the electronic states", "method": {"name": "r²SCAN+rVV10, with Löwdin's projections of the states", "program": "our DFT code", "known_error": "In our tests on 61 crystals, our DFT code and VASP agreed within 0.05 eV on a centre and 1 point on a share nine times in ten, but another choice of orbitals often changes a share by 10 to 60% of itself, and typically moves a centre by 0.1 eV, or by 0.3 for an early metal's d and 0.7 for a metal's p."}, "notes": ["Our DFT code projects the states on free atoms' orbitals, made orthogonal by Löwdin's method, and our own script averages over energy, so counts and shares are approximate.", "A shell's centre is the mean energy of the middle 80% of its filled states, over all its element's atoms, and its marks are the means around their 10% and 90% points. Its count includes its share of the bonds, so a formally empty shell has one too.", "What a shell has below the lowest energy that is counted, as in the 2s bands of N, O and F, is left out, so its count can be short.", "Energies are from the valence-band top, and states are counted down to −12 eV. A shell may have gaps between its marks, so its centre is a mean and needn't be a level. Weight in a distant band can pull a mark far out, and the centre too.", "The shares of the highest filled and the lowest empty state are means over any states that are degenerate with them. Those within 0.3 eV can differ, since a flatter band nearby can outweigh that state.", "The rest of the states lies in shells that aren't named, such as most elements' outer s, or in no orbital, as between the atoms.", "The remaining notes are on the crystal's structure and ground state.", "In a crystal of molecules, the gap in r²SCAN+rVV10 was typically 35 to 45% narrower than by G₀W₀ in our tests."], "values": {"filled_shells": {"C 2p": {"electrons_per_atom": 2.8, "centre_eV": -5.23, "lower_mark_eV": -9.2, "upper_mark_eV": -1.9}, "H 1s": {"electrons_per_atom": 0.7, "centre_eV": -5.74, "lower_mark_eV": -9.9, "upper_mark_eV": -2.8}, "N 2p": {"electrons_per_atom": 3.6, "centre_eV": -5.05, "lower_mark_eV": -9.8, "upper_mark_eV": -0.7}, "S 3p": {"electrons_per_atom": 4.5, "centre_eV": -1.0, "lower_mark_eV": -4.5, "upper_mark_eV": 0.0}}, "shares_within_0.3_eV_of_the_valence_band_top_percent": {"S 3p": 73, "N 2p": 15, "C 2p": 6, "H 1s": 3, "the rest": 3}, "shares_within_0.3_eV_of_the_conduction_band_bottom_percent": {"C 2p": 85, "H 1s": 3, "N 2p": 2, "S 3p": 1, "the rest": 9}, "shares_of_the_highest_filled_state_percent": {"S 3p": 83, "N 2p": 9, "C 2p": 5, "H 1s": 1, "the rest": 2}, "shares_of_the_lowest_empty_state_percent": {"C 2p": 87, "H 1s": 3, "N 2p": 1, "the rest": 8}}, "structure": {"cell": {"a": 7.77, "b": 8.793, "c": 10.518, "alpha": 72.11, "beta": 76.43, "gamma": 67.06}, "sites": [["C", "2i", 0.0233, 0.3611, 0.1148], ["C", "2i", 0.034, 0.69, 0.381], ["C", "2i", 0.0549, 0.7666, 0.4716], ["C", "2i", 0.1012, 0.1512, 0.447], ["C", "2i", 0.1454, 0.3064, 0.6244], ["C", "2i", 0.188, 0.3955, 0.0168], ["C", "2i", 0.1884, 0.9135, 0.8812], ["C", "2i", 0.2026, 0.6056, 0.2896], ["C", "2i", 0.2753, 0.7912, 0.7885], ["C", "2i", 0.2793, 0.1468, 0.4541], ["C", "2i", 0.3013, 0.226, 0.5422], ["C", "2i", 0.3074, 0.605, 0.8586], ["C", "2i", 0.3063, 0.8187, 0.1053], ["H", "2i", 0.0068, 0.5788, 0.8007], ["H", "2i", 0.0634, 0.224, 0.157], ["H", "2i", 0.0568, 0.8985, 0.9387], ["H", "2i", 0.0863, 0.0876, 0.379], ["H", "2i", 0.1645, 0.3665, 0.6937], ["H", "2i", 0.1523, 0.0432, 0.8185], ["H", "2i", 0.1941, 0.7642, 0.4758], ["H", "2i", 0.1652, 0.6758, 0.0826], ["H", "2i", 0.1956, 0.4856, 0.2854], ["H", "2i", 0.184, 0.8344, 0.7103], ["H", "2i", 0.2282, 0.3215, 0.9402], ["H", "2i", 0.3103, 0.3513, 0.0703], ["H", "2i", 0.3319, 0.5779, 0.3296], ["H", "2i", 0.3484, 0.5297, 0.7828], ["H", "2i", 0.3892, 0.977, 0.9406], ["H", "2i", 0.3998, 0.0807, 0.3912], ["H", "2i", 0.4107, 0.8023, 0.7361], ["H", "2i", 0.4255, 0.5546, 0.9172], ["H", "2i", 0.4394, 0.2251, 0.548], ["N", "2i", 0.1442, 0.5773, 0.9527], ["N", "2i", 0.2145, 0.7069, 0.1511], ["N", "2i", 0.3088, 0.9007, 0.974], ["S", "2i", 0.4181, 0.8597, 0.2057]], "relaxed_in": "r²SCAN+rVV10", "starting_structure": "a measured one from the Crystallography Open Database"}, "ground_state": {"method": "r²SCAN+rVV10", "program": "our DFT code", "energy_above_hull_meV_per_atom": 136, "magnetic_order": "none"}, "run_times": {"this_property": ["Our DFT code, r²SCAN+rVV10 single point with density of states (72 atoms, 48 k-points, 336-point k-mesh for the density of states): 3.0 min on 16 vCPUs (AMD EPYC)."]}}